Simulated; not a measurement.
{"formula": "Fe2Pd5Cu", "space_group": "I4/mmm", "property": "orbital make-up of the electronic states", "method": {"name": "r²SCAN, with Löwdin's projections of the states", "program": "our DFT code", "known_error": "In our tests on 61 crystals, our DFT code and VASP agreed within 0.05 eV on a centre and 1 point on a share nine times in ten, but another choice of orbitals often changes a share by 10 to 60% of itself, and typically moves a centre by 0.1 eV, or by 0.3 for an early metal's d and 0.7 for a metal's p."}, "notes": ["Our DFT code projects the states on free atoms' orbitals, made orthogonal by Löwdin's method, and our own script averages over energy, so counts and shares are approximate.", "A shell's centre is the mean energy of the middle 80% of its filled states, over all its element's atoms, and its marks are the means around their 10% and 90% points. Its count includes its share of the bonds, so a formally empty shell has one too.", "Energies are from the Fermi level, and states are counted down to −12 eV. A shell may have gaps between its marks, so its centre is a mean and needn't be a level. Weight in a distant band can pull a mark far out, and the centre too.", "Densities of states are of both spins, and are converged to about 5%, except beside narrow peaks and in dips. Those at the Fermi level are averaged over about 0.1 eV, so beside a steep edge they take in its tail.", "The rest of the states lies in shells that aren't named, such as most elements' outer s, or in no orbital, as between the atoms. Most metals' empty p shells aren't projected on, so their neighbours' counts and shares take in part of that weight.", "The remaining notes are on the crystal's structure and ground state.", "r²SCAN puts the magnetic metals Cr, Fe and Co too low in energy beside many of their compounds, so one that has been made can seem unstable, most of all where that element is among its competing phases.", "r²SCAN can give a metal moments that are too large, or that the real one lacks, and can choose the wrong order."], "values": {"filled_shells": {"Fe 3d": {"electrons_per_atom": 6.3, "centre_eV": -3.99, "lower_mark_eV": -5.4, "upper_mark_eV": -1.2}, "Pd 4d": {"electrons_per_atom": 9.4, "centre_eV": -2.92, "lower_mark_eV": -5.0, "upper_mark_eV": -0.9}, "Cu 3d": {"electrons_per_atom": 9.8, "centre_eV": -2.28, "lower_mark_eV": -3.8, "upper_mark_eV": -1.1}}, "states_at_the_fermi_level_per_eV_per_atom": 0.33, "mean_states_per_eV_per_atom_in_ranges_from_the_fermi_level": {"−1.5 to 0 eV": 1.19, "−0.3 to 0 eV": 0.83, "0 to 0.3 eV": 0.18, "0 to 1.5 eV": 0.78}, "shares_at_the_fermi_level_percent": {"Pd 4d": 59, "Fe 3d": 20, "Cu 3d": 3, "the rest": 19}, "states_at_the_fermi_level_per_eV_per_atom_of_its_element": {"Fe 3d": 0.26, "Pd 4d": 0.31, "Cu 3d": 0.07}}, "structure": {"cell": {"a": 5.541, "c": 7.296}, "sites": [["Fe", "4c", 0, 0.5, 0], ["Pd", "2a", 0, 0, 0], ["Pd", "8f", 0.25, 0.25, 0.25], ["Cu", "2b", 0, 0, 0.5]], "relaxed_in": "r²SCAN", "starting_structure": "a calculated one from the Alexandria database"}, "ground_state": {"method": "r²SCAN", "program": "our DFT code", "energy_above_hull_meV_per_atom": 21, "magnetic_order": "antiferromagnetic"}, "notes_on_the_results": {"notes": ["Within 1.5 eV of the Fermi level the density of states, per eV and atom and averaged over about 0.1 eV, is highest (1.95) at +0.75 eV. It stays above half of that from +0.58 to +0.93 eV. Within 1.5 eV of the Fermi level it is lowest (0.17) at +0.20 eV."]}, "run_times": {"this_property": ["Our DFT code, r²SCAN single point with density of states (16 atoms, 245 k-points, 1,296-point k-mesh for the density of states, spin-polarised): 1.8 min on 16 vCPUs (Intel Xeon)."]}}